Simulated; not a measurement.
{"formula": "Zr2ZnN", "space_group": "R-3m", "property": "relaxed structure and formation energy", "method": {"name": "r²SCAN", "program": "dft", "known_error": "On compounds other than oxides and halides in our tests, it missed measured formation enthalpies by 0.06 eV per atom and volumes by 1.6% on average. Its competing phases and elements may have used any of our builds. Put on one zero, their energies agreed within 0.13 meV per atom in nine of ten, but about one magnetic run in fifty ended in another state."}, "notes": ["A learned potential took the relaxation's first steps, and DFT finished it. No distortion of lower symmetry was looked for, except any that an order of spins or orbitals brings, so the crystal may be unstable against one.", "The hull is built from a list of measured and predicted phases of these elements, in the same method. Most of those were relaxed by a learned potential and then loosely by DFT, which in a few left the potential's cell as it was.", "In our tests the cohesive energies of 22 transition metals missed by 0.4 eV per atom on average, and a compound carries its elements' errors in proportion.", "The states at the Fermi level are averaged over about 0.1 eV.", "The formation energy is relative to ω-Zr (lower in r²SCAN than its usual form), hcp Zn and N₂ molecules."], "structure": {"cell": {"a": 3.278, "c": 20.728}, "sites": [["Zr", "6c", 0, 0, 0.2271], ["Zn", "3a", 0, 0, 0], ["N", "3b", 0, 0, 0.5]], "relaxed_in": "r²SCAN", "before_relaxation": {"source": "a calculated one from the Alexandria database", "space_group": "R-3m", "cell": {"a": 3.295, "c": 20.975}, "sites": [["Zr", "6c", 0, 0, 0.2265], ["Zn", "3a", 0, 0, 0], ["N", "3b", 0, 0, 0.5]]}}, "values": {"formation_energy_eV_per_atom": -1.079, "energy_above_hull_meV_per_atom": 97, "cohesive_energy_eV_per_atom": 5.49, "band_gap_eV": 0.0, "states_at_fermi_level_per_eV_per_atom": 0.44, "unenhanced_sommerfeld_coefficient_mJ_per_K2_per_mol_of_atoms": 1.05, "density_g_per_cm3": 6.76, "volume_Å3_per_atom": 16.08, "magnetic_order": "none", "dimensions_of_bonding": 3, "is_polar": false, "nearest_neighbours_Å": {"Zr–N": 2.27, "Zr–Zn": 2.9}, "neighbours": {"Zr": "3 N at 2.27 Å, 3 Zn at 2.90 Å and 9 Zr (3 at 3.14 and 6 at 3.28 Å)", "Zn": "6 Zr at 2.90 Å and 6 Zn at 3.28 Å [cuboctahedron]", "N": "6 Zr at 2.27 Å [NZr₆ octahedron]"}, "lowest_mixture_of_other_formulas": [{"formula": "Zr3Zn3N", "space_group": "Fd-3m", "share_of_atoms": 0.438, "formation_energy_eV_per_atom": -0.849, "structure_is_from": "the Materials Project"}, {"formula": "Zr3ZnN", "space_group": "Cmcm", "share_of_atoms": 0.312, "formation_energy_eV_per_atom": -1.012, "structure_is_from": "the Materials Project"}, {"formula": "ZrN", "space_group": "P6_3/mmc", "share_of_atoms": 0.25, "formation_energy_eV_per_atom": -1.953, "structure_is_from": "our own calculations"}], "energy_above_that_mixture_meV_per_atom": 97}, "notes_on_the_results": {"notes": ["Through its 3 N, Zr shares edges with 3 Zr, and corners with 9 Zr (Zr–N–Zr 92 to 180°). That count leaves out Zn.", "Another structure of this formula, one built by analogy with a form of Ti₂ZnN, in space group Cmcm, lies 70 meV per atom below the crystal. That structure has a formation energy of −1.149 eV per atom and 15.6 Å³ per atom, and is listed with 8 atoms in its primitive cell. On its own mesh of k-points, that structure's gap is zero in r²SCAN.", "The ZrN in the mixture lies 16 meV per atom below a measured form, which is in space group Fm-3m (COD 1538058).", "No lower state came from starting with parallel spins."]}, "run_times": {"relaxation_and_ground_state": ["The learned potential PET-MAD, first guess at the structure, which DFT may not use (4 atoms): 14 s on 4 vCPUs (AMD EPYC).", "r²SCAN single point, 4 runs (4 atoms): from 6 s (196 k-points, spin-polarised) to 10 s (578 k-points, spin-polarised, light settings) on 4 vCPUs (AMD EPYC), summing to 30 s.", "r²SCAN relaxation (4 atoms, 722 k-points, 5 steps): 12 s on 4 vCPUs (AMD EPYC).", "r²SCAN relaxation (4 atoms, 3,200 k-points, 4 steps): 13 s on 16 vCPUs (AMD EPYC).", "r²SCAN single point with band energies (4 atoms, 722 k-points, bands at 319 k-points): 13 s on 4 vCPUs (AMD EPYC).", "Together these used 8.1 vCPU-minutes."]}}